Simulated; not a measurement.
{"formula": "Ca2V2O7", "space_group": "P-1", "property": "electronic permittivity and Born charges", "method": {"name": "HSE06 perturbation theory, with the ions held, on the structure from r²SCAN", "program": "dft", "known_error": "In our tests of HSE06 on 19 crystals without moments, the electronic permittivity was typically 2% from the measured one, and at worst 35% too low."}, "notes": ["The indices and the reflectance, at normal incidence, hold well below the gap and above the vibrations, and the polarisability is by Clausius and Mossotti's relation. A single permittivity is a mean over directions, and the single index and the reflectance follow from the mean electronic permittivity. The principal indices are listed lowest first, and the birefringence is their spread.", "Tensors have x along a and y in the plane of a and b, and a Born tensor is that of the atom at its site's listed position, with a row for each direction of the field. An element's sites are numbered in the structure's order.", "The structure's stability wasn't tested in HSE06.", "The remaining notes are on the crystal's structure and ground state.", "In our tests on thirteen oxides of pentavalent V, the gap in r²SCAN was from 13% narrower than the measured one to 30% wider, and more often wider."], "structure": {"cell": {"a": 6.661, "b": 6.942, "c": 7.023, "alpha": 85.83, "beta": 63.81, "gamma": 82.68}, "sites": [["Ca", "2i", 0.236, 0.448, 0.2374], ["Ca", "2i", 0.244, 0.841, 0.8293], ["V", "2i", 0.2246, 0.9492, 0.3447], ["V", "2i", 0.3021, 0.3335, 0.7337], ["O", "2i", 0.0384, 0.9045, 0.63], ["O", "2i", 0.1402, 0.1809, 0.9214], ["O", "2i", 0.1555, 0.4465, 0.6036], ["O", "2i", 0.2547, 0.7861, 0.1711], ["O", "2i", 0.3643, 0.5061, 0.8603], ["O", "2i", 0.3886, 0.1294, 0.2379], ["O", "2i", 0.4524, 0.8, 0.4364]], "relaxed_in": "r²SCAN", "starting_structure": "a calculated one from the Materials Project"}, "values": {"electronic_permittivity": 3.57, "refractive_index": 1.89, "principal_refractive_indices": [1.811, 1.875, 1.981], "birefringence": 0.17, "reflectance_below_the_gap": 0.095, "electronic_polarisability_Å3_per_formula_unit": 15.9, "electronic_permittivity_tensor": [[3.74, -0.12, -0.22], [-0.12, 3.58, 0.12], [-0.22, 0.12, 3.4]], "born_charges_e": [{"site": "Ca1", "mean": 2.75, "tensor": [[2.59, 0.09, 0.19], [-0.13, 3.06, -0.05], [0.27, -0.02, 2.59]]}, {"site": "Ca2", "mean": 2.8, "tensor": [[2.83, 0.14, -0.04], [0.28, 2.68, 0.08], [-0.12, -0.13, 2.9]]}, {"site": "V1", "mean": 4.3, "tensor": [[5.3, -0.61, -0.86], [-0.79, 4.11, 0.29], [-1.36, 0.76, 3.49]]}, {"site": "V2", "mean": 3.82, "tensor": [[4.04, -0.33, -0.4], [-0.18, 3.97, 0.25], [0.05, -0.07, 3.46]]}, {"site": "O1", "mean": -2.07, "tensor": [[-2.66, 0.94, 0.83], [0.98, -1.23, -0.07], [0.85, -0.09, -2.32]]}, {"site": "O2", "mean": -1.82, "tensor": [[-1.44, -0.71, 0.9], [-0.59, -1.88, 0.87], [0.73, 0.94, -2.14]]}, {"site": "O3", "mean": -1.93, "tensor": [[-2.65, 0.93, -0.96], [0.98, -1.48, 0.52], [-0.95, 0.49, -1.66]]}, {"site": "O4", "mean": -1.77, "tensor": [[-1.16, -0.2, -0.44], [-0.42, -2.28, -0.98], [-0.55, -1.09, -1.87]]}, {"site": "O5", "mean": -2.02, "tensor": [[-1.74, -0.79, -0.49], [-0.96, -2.57, -0.82], [-0.48, -0.7, -1.76]]}, {"site": "O6", "mean": -1.92, "tensor": [[-2.24, -1.05, 0.5], [-0.65, -2.44, 0.66], [0.65, 0.68, -1.08]]}, {"site": "O7", "mean": -2.14, "tensor": [[-2.88, 1.59, 0.78], [1.48, -1.94, -0.74], [0.9, -0.75, -1.61]]}]}, "ground_state": {"method": "r²SCAN", "program": "dft", "energy_above_hull_meV_per_atom": 0, "magnetic_order": "none"}, "run_times": {"this_property": ["HSE06 single point (22 atoms, 12 k-points): 75 s on 16 vCPUs (AMD EPYC).", "HSE06 DFPT permittivity and Born charges with their ground state (22 atoms, 12 k-points): 3.8 min on 16 vCPUs (AMD EPYC).", "Together these used 81 vCPU-minutes."]}}